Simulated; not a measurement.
{"formula": "RbK2Zn2F7", "space_group": "I4/mmm", "property": "orbital make-up of the electronic states", "method": {"name": "r²SCAN, with Löwdin's projections of the states", "program": "our DFT code", "known_error": "In our tests on 61 crystals, our DFT code and VASP agreed within 0.05 eV on a centre and 1 point on a share nine times in ten, but another choice of orbitals often changes a share by 10 to 60% of itself, and typically moves a centre by 0.1 eV, or by 0.3 for an early metal's d and 0.7 for a metal's p."}, "notes": ["Our DFT code projects the states on free atoms' orbitals, made orthogonal by Löwdin's method, and our own script averages over energy, so counts and shares are approximate.", "A shell's centre is the mean energy of the middle 80% of its filled states, over all its element's atoms, and its marks are the means around their 10% and 90% points. Its count includes its share of the bonds, so a formally empty shell has one too.", "What a shell has below the lowest energy that is counted, as in the 2s bands of N, O and F, is left out, so its count can be short.", "In our tests against measurement (in arXiv:1505.05245 and arXiv:2007.11150), r²SCAN put the d states of Zn and Cd 1.6 to 3.2 eV too high.", "The shares of the highest filled and the lowest empty state are means over any states that are degenerate with them. Those within 0.3 eV can differ, since a flatter band nearby can outweigh that state.", "These states are calculated without spin–orbit coupling, which would split Rb 4p.", "The remaining notes are on the crystal's structure and ground state.", "The gap of a halide in r²SCAN is typically 25 to 35% too narrow, by our tests."], "caution": "Some of these results are doubtful; see the notes after them.", "structure": {"cell": {"a": 4.079, "c": 21.226}, "sites": [["Rb", "2a", 0, 0, 0], ["K", "4e", 0, 0, 0.1851], ["Zn", "4e", 0, 0, 0.4023], ["F", "2b", 0, 0, 0.5], ["F", "4e", 0, 0, 0.308], ["F", "8g", 0, 0.5, 0.0975]], "relaxed_in": "r²SCAN", "starting_structure": "a calculated one, made by putting other elements into a structure from the Materials Project or the Crystallography Open Database and relaxing it with the learned potential PET-OMat"}, "values": {"filled_shells": {"Rb 4p": {"electrons_per_atom": 6.0, "centre_eV": -7.73, "lower_mark_eV": -7.9, "upper_mark_eV": -6.9}, "K 3p": {"electrons_per_atom": 6.0, "centre_eV": -10.76, "lower_mark_eV": -10.8, "upper_mark_eV": -10.7}, "Zn 3d": {"electrons_per_atom": 10.0, "centre_eV": -3.23, "lower_mark_eV": -4.7, "upper_mark_eV": -1.2}, "F 2p": {"electrons_per_atom": 5.8, "centre_eV": -2.36, "lower_mark_eV": -4.6, "upper_mark_eV": -1.2}}, "shares_within_0.3_eV_of_the_valence_band_top_percent": {"F 2p": 60, "Zn 3d": 39, "the rest": 1}, "shares_within_0.3_eV_of_the_conduction_band_bottom_percent": {"F 2p": 4, "the rest": 96}, "shares_of_the_highest_filled_state_percent": {"F 2p": 59, "Zn 3d": 41}, "shares_of_the_lowest_empty_state_percent": {"F 2p": 2, "the rest": 98}}, "ground_state": {"method": "r²SCAN", "program": "our DFT code", "energy_above_hull_meV_per_atom": 3, "magnetic_order": "none"}, "notes_on_the_results": {"notes": ["Energies are from the valence-band top, and states are counted down to −12 eV, or −17 for Rb 4p, K 3p and Zn 3d. A shell may have gaps between its marks, so its centre is a mean and needn't be a level. Weight in a distant band can pull a mark far out, and the centre too.", "The highest energy at which Rb 4p holds most of the states is −7.45 eV, and the next band begins 1.60 eV above that. The highest energy at which K 3p holds most of the states is −10.65 eV, and the next band begins 2.60 eV above that.", "The rest of the states lies in shells that aren't named, such as most elements' outer s, or in no orbital, as between the atoms. At the conduction-band bottom it is so large that the named shells are a poor description. Most metals' empty p shells aren't projected on, so their neighbours' counts and shares take in part of that weight."]}, "run_times": {"this_property": ["Our DFT code, r²SCAN single point with density of states (12 atoms, 6×6×6 k-mesh, 14×14×14 k-mesh for the density of states): 12 s on 16 vCPUs (AMD EPYC)."]}}